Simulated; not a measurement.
{"fragment": "CH2C", "formula": "C2H2", "face": "CoAl(110)", "about": "Part of a network of reactions for the thermal atomic layer deposition of CoAl on itself. The slab was cut from the crystal at rev-vdW-DF2's lattice (a = 2.839 Å), and is 6.2 Å thick, with its lowest 50% of atoms held and Al and Co outermost. It's the face that NiAl and RhAl have lowest in rev-vdW-DF2, and its surface energy is 5% above that of CoAl's own lowest, (210), at the middle of the film's range of chemical potentials. In rev-vdW-DF2's tests of this slab with Cl, CO and an adatom, a finer k-mesh than the energies' moved an energy of adsorption by up to 0.02 eV (0.8%), a wider cell (where the site was the same) by 0.006 eV (0.3%), and more held layers by 0.04 eV (1.9%), where the percentages are of those energies' mean size. The clean slab has no moment in rev-vdW-DF2, but r²SCAN+rVV10 has a magnetic state that is 41 meV an atom lower, which isn't used.", "method": "Plane-wave PAW DFT. rev-vdW-DF2 made the structures and vibrations, from starts that learned potentials proposed, and r²SCAN+rVV10, optB88-vdW and RPBE are single points on those structures. optB88-vdW is close kin to rev-vdW-DF2, so their agreement shows little, and RPBE has no dispersion, so it binds large fragments too weakly. A star marks what is adsorbed. Each fragment is alone in its cell on a clean face, where a film that grows is crowded and rough. Energies are electronic, with no zero-point energy unless they say so. The slab is Al32Co32, with its lowest 32 atoms held, in a cell of 0.91 nm² by 22.5 Å, with a dipole correction. Its k-mesh is 2×2 shifted for structures and 3×3 shifted for energies, which are extrapolated from a Gaussian smearing of 0.2 eV. Each energy had a search for lower electronic states. rev-vdW-DF2's also tested for a magnet, and the other methods have spin only where it found one. Free molecules and solids were relaxed in rev-vdW-DF2 too, in cells and meshes of their own, and each method has one cutoff for them and the slab. Atoms count as bonded within 1.22 times the sum of their covalent radii plus 0.1 Å, and hollows of different stacking aren't told apart. Wavenumbers are with the slab held still, so by the reduced mass the stretch of a bond to one of its atoms is too low, by up to about half where that atom is much the lighter.", "search": "The learned potential PET-MAD relaxed 40 starts, which were made by docking it at random sites. It then tried 16 changes to the lowest. Another learned potential relaxed 96 more starts. DFT relaxed 4 of the proposed structures.", "known_errors": ["Against 9 binding energies of H, O and small molecules on Ru, Rh and Ir, derived from measurements, the mean absolute error was 0.33 eV (29% of the mean size) in rev-vdW-DF2, 0.49 (43%) in r²SCAN+rVV10, 0.33 (29%) in optB88-vdW and 0.29 (25%) in RPBE. In rev-vdW-DF2, all of them were too strong. RPBE's error is mostly that of NH₃ and two alkanes, which it binds too weakly or not at all. In rev-vdW-DF2, 7 differences between them of over 0.2 eV (0.61 on average) were 25% off, and 100% had the right sign. So rev-vdW-DF2 missed our pass mark (0.2 eV and 25%, with differences under 50% off and 85% right in sign). Trends between faces are barely tested. No measured case had a halogen, a precursor or a large ligand, or was on Mo or a compound.", "A random 75 early fragments were searched again, about three times as hard and from another seed. In rev-vdW-DF2 that found a state over 0.1 eV lower (3% of a mean formation energy) in 6 of them, by at most 0.8 eV. The larger ones among them had had about 50 to 65 starts on PET-MAD, where later ones have 112."], "formation_energy_eV": {"reaction": "2 CH4(g) → CH2C* + 3 H2(g)", "rev-vdW-DF2": 1.71, "r²SCAN+rVV10": 1.79, "optB88-vdW": 1.78, "RPBE": 2.39, "range": "0.68 eV, 35% of their mean size (0.08 eV without RPBE)", "signs": "agree"}, "in_rev-vdW-DF2": {"bonded": "C to 2 Al and 2 Co; C to 1 Co", "bonds_to_the_slab_Å": {"C1–Co(s)": [1.77, 1.91], "C1–Al(s)": [2.42, 2.43], "C2–Co(s)": [2.16]}, "own_bonds_Å": {"C1–C2": 1.39, "C2–H3": 1.1, "C2–H4": 1.1}, "bader_charge_e": -0.87, "bader_charges_e": {"C1": -0.84, "C2": -0.12, "H3": 0.05, "H4": 0.05}, "work_function_eV": {"clean": 5.0, "with_it": 4.7}, "d_band_centre_of_the_bonded_atoms_when_clean_eV": -0.72, "largest_move_of_a_slab_atom_Å": 0.14, "wavenumbers_cm-1": "135 215 244 426 516 638 858 933 1316 1428 2978 3041", "poses_and_their_eV_above_it_on_the_structures_mesh": [["C to 2 Al and 2 Co; C to 1 Co", 0.0], ["C to 1 Al and 2 Co", 0.33]], "structure_Å": "C1 0.00 0.00 1.15; C2 -0.61 -0.87 2.05; H3 -0.02 -1.62 2.58; H4 -1.52 -0.57 2.58; Al(s) -1.75 1.17 -0.04; Al(s) 1.69 -1.27 -0.04; Co(s) 0.72 1.01 -0.11; Co(s) -0.84 -1.20 -0.07"}, "run_times": ["a search for a fragment's poses with the learned potential PET-MAD (68 atoms): 158 s on 16 vCPUs (AMD EPYC).", "relaxations with a learned potential, and not DFT (68 atoms): 12 s on one shared H100.", "rev-vdW-DF2 relaxation of a slab, 5 runs (64 to 68 atoms): 17 to 118 s each on 16 vCPUs (AMD EPYC).", "rev-vdW-DF2 single point on a slab, with a search for lower electronic states, 3 runs (64 to 68 atoms): 11 to 406 s each on 16 vCPUs (AMD EPYC).", "r²SCAN+rVV10 single point on a slab, with a search for lower electronic states, 2 runs (64 to 68 atoms): 62 to 86 s each on 16 vCPUs (AMD EPYC).", "optB88-vdW single point on a slab, with a search for lower electronic states, 2 runs (64 to 68 atoms): 23 to 50 s each on 16 vCPUs (AMD EPYC).", "RPBE single point on a slab, with a search for lower electronic states, 2 runs (64 to 68 atoms): 15 to 30 s each on 16 vCPUs (AMD EPYC).", "rev-vdW-DF2 force constants of an adsorbate by finite differences in the DFT code (68 atoms): 281 s on 16 vCPUs (AMD EPYC)."]}